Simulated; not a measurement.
{"formula": "Rb2Na2CeSe4", "space_group": "C2/m", "property": "band gap", "method": {"name": "HSE06, without phonons or spin–orbit coupling, but for the values that name the coupling", "program": "dft", "known_error": "In our three tests on gaps that end in an empty f level, HSE06 without spin–orbit coupling lay 0 to 1.1 eV above the measured optical gap."}, "notes": ["HSE06's band edges were sought on its k-mesh, at points where the ground state's bands lie at or near their edges, and where its own levels pointed to a narrower gap. So a place that symmetry doesn't fix is usually taken from those bands, and is only rough.", "The change that spin–orbit coupling makes to the gap is from HSE06 made self-consistent with it.", "Coordinates of k are in the reciprocal axes of the conventional cell.", "The remaining notes are on the crystal's structure and ground state.", "r²SCAN leaves the 4f electron of trivalent Ce at the Fermi level, which can make an insulator a metal. A partly filled 4f shell has several states in r²SCAN, and a calculation can end in one that is up to 0.1 eV per atom above the lowest."], "caution": "The crystal's structure or ground state is in some doubt; see the notes after the results.", "values": {"band_gap_eV": 1.73, "gap_type": "indirect", "valence_top_at": "zone-boundary point k = (1, 0, 0)", "conduction_bottom_at": "zone-boundary point k = (0.5, 0.5, −0.5)", "least_direct_gap_eV": 1.94, "least_direct_gap_at": "near k = (0, 0.5, 0.5)", "band_gap_with_spin_orbit_eV": 1.63, "least_direct_gap_with_spin_orbit_eV": 1.83}, "structure": {"cell": {"a": 16.296, "b": 4.45, "c": 8.064, "beta": 111.22}, "sites": [["Rb", "4i", 0.1366, 0, 0.5588], ["Na", "4i", 0.3199, 0, 0.0228], ["Ce", "2a", 0, 0, 0], ["Se", "4i", 0.1884, 0, 0.1834], ["Se", "4i", 0.4954, 0, 0.2337]], "relaxed_in": "r²SCAN+rVV10", "starting_structure": "a calculated one from the Alexandria database"}, "ground_state": {"method": "r²SCAN+rVV10", "program": "dft", "energy_above_hull_meV_per_atom": 55, "band_gap_eV": 1.03, "magnetic_order": "none"}, "notes_on_the_results": {"notes": ["The remaining notes are on the crystal's structure and ground state.", "Its Ce comes out tetravalent, with no moment, which is doubtful in a compound without N, O, F or Cl: in our tests Ce was trivalent in all 30 such compounds that had a gap and a measured structure, though most of their formulas ask for that. So the real crystal, if it exists, may have moments on Ce, and then a narrower gap or none, whatever the method's usual error."]}, "run_times": {"this_property": ["HSE06 single point with band energies, 2 runs (9 atoms, bands at 4 k-points): 49 s (16 k-points) and 4.3 min (72 k-points) on 16 vCPUs (Intel Xeon).", "r²SCAN+SOC single point with band energies (9 atoms, 24 k-points, with a search for the band edges over many further k-points): 16 s on 16 vCPUs (Intel Xeon).", "HSE06+SOC single point with band energies (9 atoms, 16 k-points, bands at 1 k-point): 4.5 min on 16 vCPUs (Intel Xeon).", "r²SCAN single point, 2 runs (9 atoms): 9 s (36 k-points) and 19 s (144 k-points) on 4 vCPUs (Intel Xeon).", "r²SCAN single point with band energies, 2 runs (9 atoms, 36 k-points): 16 s (bands at 32 k-points) and 22 s (bands at 85 k-points) on 4 vCPUs (Intel Xeon).", "Together these used 2.7 vCPU-hours."]}}